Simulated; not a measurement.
{"subject": "Diffusion of one Ru adatom on bare β-Si₃N₄(0001)", "series": ["Adatoms on bare β-Si₃N₄(0001), in which the adatom changes", "Ru adatoms on bare faces of compounds and semiconductors, in which the substrate changes"], "substrate": "The cell has H₁₈N₆₀Si₄₅ and one adatom, in 13.16 × 13.16 Å at 120°, and is 22.8 Å high. The slab was cut from the bulk crystal, with five atomic planes. Its lowest layers are held at the bulk's places, and their cut bonds are capped with H. Its top was annealed with the learned potential PET-MAD-S 1.6, and r²SCAN+rVV10 then chose among several forms. Its lattice constants are r²SCAN+rVV10's. This is the cleaved face, whose threefold Si and twofold N atoms have states in the gap. The crystal's own narrow channels run straight through the slab, to its held back. So a structure in which the slab's atoms have moved far can count some of that gain as binding. The clean slab was relaxed in each semilocal method, also from one random shake, which found nothing lower by over 0.02 eV.", "method": {"r²SCAN+rVV10": "Plane-wave PAW in the DFT code, with a cutoff of 510 eV (the middle of a smooth one), 2 × 2 k-points centred on Γ, Gaussian smearing of 0.01 eV extrapolated to zero, and a dipole correction. Spin is collinear, with a free moment. Each site and saddle is converged to 0.03 eV/Å on DFT's own forces, and each saddle's DFT curvature along its path is negative or nearly zero, unless a doubt says otherwise. Forces had an SCF tolerance of 1e-6 eV an atom, which is looser than the default. Each energy had the default, and the program's search for lower electronic states.", "rev-vdW-DF2": "Converged in the same way in the same cell, with a cutoff of 510 eV. Its points began at r²SCAN+rVV10's, and it had no search of its own for other sites or paths.", "PBEsol": "Converged in the same way in the same cell, with a cutoff of 510 eV. Its points began at r²SCAN+rVV10's, and it had no search of its own for other sites or paths.", "HSE06+D3(BJ)": "Single points on r²SCAN+rVV10's structures, at 510 eV, with the search for lower electronic states. D3 has its published weights, under which its coefficients can jump along a path, so the barriers are HSE06's without it. Only each route's highest saddle was repeated.", "search": "The learned potential PET-MAD-S v1.6.0 and then PET-OMat-S v1.0.0, corrected to this case's 47 r²SCAN+rVV10 points, proposed the structures. From 17 unlike places it found 2 sites and traced 3 paths between sites. Exchange with the surface's atoms isn't covered. Every energy here is DFT's, but which sites a saddle joins, and the stability of each point in other directions, rest on that corrected potential. Routes that stop at a minimum beneath the surface weren't sought.", "left_out": "The energies have no zero-point or thermal part, and no spin–orbit coupling. The cell is neutral, and the surface has no defects but those named."}, "known_errors": ["Against 87 measured barriers on flat faces, mostly of metals, r²SCAN+rVV10's median error is 26% (0.08 eV), more often too high than too low, which misses our mark of 20%. Between cases that share an adatom or a substrate and differ by over 0.1 eV, it has the right order in 169 of 186 pairs, with a mean error of 47% of the mean difference. The measurements have errors too, and those of different laboratories sometimes differ severalfold. Only 9 of them aren't on metals (Ge(001), Si(001), TiO2(110), graphene), and there the median error is 31% (0.09 eV), or 26% in PBEsol.", "Against 26 measured adsorption energies of metal atoms, nearly all on metals, r²SCAN+rVV10's median error is 26% (0.53 eV; always guessing the measured median gives 15%), and it binds too strongly in 21. That misses our mark of 10%.", "A harder search from other starts, begun on another potential, was made for 19 random cases of this sort (4 slower ones, on the less symmetric faces above all, had not ended, and may do worse). It changed 1 of 18 barriers by over 0.03 eV (+0.12 eV), and 3 more had a value in only one of the searches. Rearranged structures are only met by chance, and it met one over 0.1 eV below the usual search's lowest in 4 of those cases. In one its lowest site was 0.1 eV (3%) lower.", "Thicker or wider slabs of this sort weren't tried with an adatom."], "meanings": "An adsorption energy is from the clean slab and the free atom, and is negative where the atom binds. A barrier for hopping is the highest saddle on the lowest route that was found from the adatom's lowest site to a copy of it, less that site's energy. A structure counts as rearranged, and not as a site, if an atom of the slab has left its place, or if the adatom lies over 2 Å below where it would touch the slab from above (by covalent radii).", "doubts": ["Some of these results are doubtful; see the notes after them."], "energies_eV": {"barrier for hopping, in the easiest direction": {"r²SCAN+rVV10": 2.339, "rev-vdW-DF2": 2.181, "PBEsol": 2.361, "HSE06": 2.345}, "adsorption energy": {"r²SCAN+rVV10": -5.319, "rev-vdW-DF2": -5.574, "PBEsol": -6.132, "HSE06+D3(BJ)": -5.102}}, "agreement_between_methods": ["The barrier for hopping spans 0.180 eV among these 4 methods, or 8% of their mean size.", "The adsorption energy spans 1.030 eV among these 4 methods, or 19% of their mean size.", "They agree on the sign of each energy that more than one of them gives."], "rates_per_second": {"about": "At 25, 100, 250 and 400 °C, for crossing one copy of that saddle from the site that its barrier counts from, by transition-state theory with no tunnelling or recrossing. Every method takes r²SCAN+rVV10's prefactors, which treat the adatom alone, on a held slab, as a quantum harmonic oscillator. The prefactors haven't been checked against measurements, and an error of 0.1 eV in a barrier changes a rate 49-fold at 25 °C and 5.6-fold at 400 °C.", "hopping, in the easiest direction": {"prefactor": "4.0e12, 4.0e12, 4.0e12, 4.0e12 (from vibrations of 4.0, 4.7 and 6.6 THz at the site, and 4.5 and 6.8 THz across the saddle)", "r²SCAN+rVV10": "1.2e-27, 1.0e-19, 1.2e-10, 1.2e-5", "rev-vdW-DF2": "5.5e-25, 1.4e-17, 3.9e-9, 1.9e-4", "PBEsol": "5.0e-28, 5.2e-20, 7.2e-11, 8.4e-6", "HSE06": "9.2e-28, 8.5e-20, 1.0e-10, 1.1e-5", "fastest_over_slowest": "1.1e3, 2.7e2, 54, 22"}}, "routes_in_r²SCAN+rVV10": {"barrier for hopping, in the easiest direction": "Routes of this height span the whole plane. On the corrected potential one of them has 4 moves, of 0.7, 3.0, 2.2 and 3.0 Å, and advances by (-6.6, 3.8) Å."}, "sites_and_saddles_in_r²SCAN+rVV10": {"lowest site": {"nearest_neighbours_A": "1 N at 2.05, 1 N at 2.23, 1 Si at 2.39, 1 Si at 2.45", "height_over_the_clean_slab's_outermost_atom_A": 0.33, "most_displaced_atom_of_the_slab": "Si, by 0.38 Å", "adatom's_Bader_charge_e": 0.53, "adatom's_Hirshfeld_moment_muB": 1.96, "cell's_moment_muB": 2.0, "highest_filled_and_lowest_empty_level_at_the_sampled_k_points_from_the_vacuum_eV": {"r²SCAN+rVV10": [-5.63, -4.34], "HSE06+D3(BJ)": [-6.12, -3.7]}, "atoms_around_the_adatom_A": "Ru 0.00 0.00 0.00; N -0.09 1.95 -0.65; N -1.44 -1.59 -0.60; Si -2.31 -0.14 -0.59; Si 1.58 1.79 -0.59; N 2.14 -1.24 -0.56; N -2.11 0.73 -2.09; Si -1.05 2.09 -2.05; Si 1.52 -2.71 -0.82; N 2.22 1.10 -2.06; Si -1.29 -2.56 -1.98; Si 2.83 -0.51 -1.97; N 0.43 -2.89 -2.09; N -0.04 2.04 -3.49; N -4.09 -0.34 -0.32; N 2.34 3.40 -0.31"}, "saddle of the hop": {"energy_over_the_lowest_site_eV": 2.339, "nearest_neighbours_A": "1 N at 2.05, 1 N at 2.10, 1 Si at 2.58, 1 N at 2.64, 1 N at 2.67, 1 Si at 2.84", "height_over_the_clean_slab's_outermost_atom_A": 0.44, "most_displaced_atom_of_the_slab": "Si, by 0.36 Å", "adatom's_Bader_charge_e": 0.75, "adatom's_Hirshfeld_moment_muB": 1.3, "highest_filled_and_lowest_empty_level_at_the_sampled_k_points_from_the_vacuum_eV": {"r²SCAN+rVV10": [-4.96, -4.1], "HSE06+D3(BJ)": [-5.18, -3.62]}, "adatom's_rough_share_of_the_motion_along_the_path": 0.93, "atoms_around_the_adatom_A": "Ru 0.00 0.00 0.00; N 1.55 -1.12 -0.73; N -0.37 0.24 -2.05; Si 0.64 -1.22 -2.18; N -0.25 2.54 -0.67; N -2.51 -0.67 -0.63; Si 0.35 1.86 -2.12; Si -2.15 0.08 -2.10; N -0.43 -2.53 -2.19; N 2.03 1.61 -2.17; Si 2.94 1.76 -0.67; Si 3.18 -1.14 -0.89; Si -0.73 -3.38 -0.66; N -2.77 1.70 -2.17; Si -3.33 -2.07 -0.87; N 3.99 0.28 -0.42; N 1.60 -1.18 -3.62; Si -0.94 3.99 -0.90"}, "other site 1": {"energy_over_the_lowest_site_eV": 0.692, "nearest_neighbours_A": "1 N at 2.01, 1 N at 2.20, 1 Si at 2.48, 1 N at 2.54, 1 Si at 2.55", "height_over_the_clean_slab's_outermost_atom_A": 0.59, "most_displaced_atom_of_the_slab": "Si, by 0.39 Å", "adatom's_Bader_charge_e": 0.56, "adatom's_Hirshfeld_moment_muB": 2.33, "cell's_moment_muB": 2.0, "highest_filled_and_lowest_empty_level_at_the_sampled_k_points_from_the_vacuum_eV": {"r²SCAN+rVV10": [-5.4, -4.38]}, "atoms_around_the_adatom_A": "Ru 0.00 0.00 0.00; N -0.78 1.68 -0.78; N 0.84 -1.88 -0.77; Si 2.16 0.86 -0.86; N -1.08 -0.63 -2.21; Si -0.35 0.97 -2.33; N 1.34 0.74 -2.41; Si -0.07 -2.03 -2.25; Si 2.47 -2.01 -1.03; N 3.28 -0.59 -0.59; Si -1.43 3.28 -0.77; Si -2.83 -0.82 -2.21; N -3.26 -1.63 -0.80; N 3.14 2.17 -0.82"}}, "clean_surface": {"band_edges_on_a_Γ_centred_3x3_mesh_from_the_vacuum_eV": {"r²SCAN+rVV10": [-6.19, -3.34], "HSE06+D3(BJ)": [-6.75, -3.02]}, "the_same_at_the_k_points_of_the_adatom's_runs,_which_can_miss_the_edges": {"r²SCAN+rVV10": [-6.19, -3.35], "HSE06+D3(BJ)": [-6.75, -3.03]}}, "free_atom": {"moment_muB": {"r²SCAN+rVV10": 4.0, "rev-vdW-DF2": 4.0, "PBEsol": 4.0, "HSE06+D3(BJ)": 4.0}}, "notes_on_the_results": {"doubts": ["r²SCAN+rVV10 converged on a lower saddle than the one given, which the search's last paths don't include, so it may have missed a lower route.", "In r²SCAN+rVV10, rev-vdW-DF2, PBEsol and HSE06+D3(BJ) the spin differs between a site and its saddle. The barrier assumes that it changes freely, and a crossing of the two states elsewhere on the path could lie higher."]}, "run_times": ["r²SCAN+rVV10 relaxation of a clean slab (123 atoms): 97 s on 16 vCPUs (AMD EPYC).", "search for sites and paths on the learned potential PET-MAD-S v1.6.0 (124 atoms): 3,360 s on 8 vCPUs (Intel Xeon).", "r²SCAN+rVV10 single points that steer the search in the DFT code, 10 runs (124 atoms): 98 to 293 s each on 16 vCPUs (AMD EPYC).", "search for sites and paths on the learned potential PET-OMat-S v1.0.0, corrected to the DFT points so far, 4 runs (124 atoms): 452 to 4,844 s each on 8 vCPUs (AMD EPYC).", "r²SCAN+rVV10 points that settle a minimum, and its search for lower states, in the DFT code, 3 runs (124 atoms): 512 to 841 s each on 16 vCPUs (AMD EPYC).", "r²SCAN+rVV10 points that settle a saddle, and its search for lower states, in the DFT code, 2 runs (124 atoms): 774 to 1,713 s each on 16 vCPUs (AMD EPYC).", "r²SCAN+rVV10 single point of a clean slab, with the search for lower states, in the DFT code (123 atoms): 93 s on 16 vCPUs (AMD EPYC).", "r²SCAN+rVV10 states of a free atom in the DFT code (1 atoms): 43 s on 8 vCPUs (AMD EPYC).", "r²SCAN+rVV10 single point of a clean slab, for its band edges, in the DFT code (123 atoms): 9 s on one H200.", "r²SCAN+rVV10 single points for the adatom's vibrations in the DFT code, 2 runs (124 atoms): 309 to 360 s each on 16 vCPUs (AMD EPYC).", "rev-vdW-DF2 relaxation of a clean slab, 2 runs (123 atoms): 43 to 146 s each on 16 vCPUs (AMD EPYC).", "rev-vdW-DF2 single point of a clean slab, with the search for lower states, in the DFT code (123 atoms): 86 s on 16 vCPUs (AMD EPYC).", "rev-vdW-DF2 states of a free atom in the DFT code (1 atoms): 30 s on 8 vCPUs (AMD EPYC).", "rev-vdW-DF2 points that settle a minimum, and its search for lower states, in the DFT code (124 atoms): 369 s on 16 vCPUs (AMD EPYC).", "rev-vdW-DF2 points that settle a saddle, and its search for lower states, in the DFT code (124 atoms): 459 s on 16 vCPUs (AMD EPYC).", "PBEsol relaxation of a clean slab, 2 runs (123 atoms): 29 to 96 s each on 16 vCPUs (AMD EPYC).", "PBEsol single point of a clean slab, with the search for lower states, in the DFT code (123 atoms): 79 s on 16 vCPUs (AMD EPYC).", "PBEsol states of a free atom in the DFT code (1 atoms): 14 s on 8 vCPUs (AMD EPYC).", "PBEsol points that settle a minimum, and its search for lower states, in the DFT code (124 atoms): 230 s on 16 vCPUs (AMD EPYC).", "PBEsol points that settle a saddle, and its search for lower states, in the DFT code (124 atoms): 266 s on 16 vCPUs (AMD EPYC).", "HSE06+D3(BJ) single point of a clean slab, with the search for lower states, in the DFT code (123 atoms): 34 s on one H100.", "HSE06+D3(BJ) states of a free atom in the DFT code (1 atoms): 48 s on 8 vCPUs (AMD EPYC).", "HSE06+D3(BJ) single point of a clean slab, for its band edges, in the DFT code (123 atoms): 9 s on one H100.", "HSE06+D3(BJ) single points, with the search for lower states, in the DFT code (124 atoms): 103 s on one H200."]}